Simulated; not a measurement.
{"material": "amorphous Si₀.₉Nd₀.₁O₁.₉₅ on GaN", "family": "amorphous insulators on GaN and silicon carbide", "design": {"channel": "GaN", "host": "Si", "guest": "Nd", "share": 0.1, "nitrogen": 0}, "what": "band alignment of amorphous Si₀.₉Nd₀.₁O₁.₉₅ on GaN(0001)", "method": "The line-up is the mean of 10 stacks in r²SCAN, and the insulator's edges are the median of 6 vibrating cells in dielectric-dependent PBE0. All were quenched with the learned potential PET-MAD. The channel's edges are HSE06's, with spin–orbit coupling. The code is our DFT code, but for the channel's lattice and spin–orbit shift and the permittivity, which are VASP's. The interfaces are abrupt, with no interlayer. A stack has a gap if r²SCAN gives it over 0.3 eV at its one k-point. The others are averaged in, and the barriers are unsound if they are the majority. The optical permittivity is from r²SCAN in VASP.", "check_against_measurements": {"summary": "Barriers for holes were compared with 18 photoemission values from three groups, mostly of simple oxides on GaN. A change of insulator within one group's values was 0.63 eV off, against 1.03 eV for predicting no change, but among the metal oxides alone it was hardly better than predicting no change. Barriers for electrons failed the same check (1.6 eV off, no better than no change), and oxynitrides, the interface's own dipole and the other properties are unchecked.", "properties": {"barrier for holes": {"bar": "missed, with an error in a change of 0.63 eV, where 0.5 was allowed and predicting no change gives 1.03", "least_change_taken_as_resolved": "0.65 eV"}}, "failed": {"barrier for electrons": "an error in a change of 1.63 eV, against a bar of 0.50 and 1.60 for predicting no change"}}, "known_limit": "Against 12 measured cases on GaN and SiC, ten of this method's conduction edges were within about 0.8 eV, as often high as low. MgO's was about 3 eV too low, and that of an oxide of Al and Ti 1.5 eV too high. So a change in the barrier for electrons between insulators was no better than predicting none. Where our DFT code holds a lanthanide's 4f shell in the core, it uses pslibrary's PAW files with an added f projector. That projector was set by agreement with VASP, so a repeat in VASP isn't wholly independent.", "caveats": ["The learned potential treated Nd as La. DFT has Nd with its 4f shell in the core, so the edges leave out any 4f levels.", "By our own rule, a cell is partly crystallised if its cations' strongest Bragg peak is over half a perfect crystal's. Glassy ones have 0.15 to 0.4 of it, and some lie between.", "The hybrid's gaps of these glasses can miss those of real films by about 2 eV either way. Silica's is 9.9 eV against a measured 8.9 (Afanas'ev and Stesmans, 2000), and MgO's barriers on GaN are 2.3 eV for holes and 0.1 for electrons, against a measured 1.2 and 2.8 (Supardan and colleagues, 2019)."], "against_photoemission": "This very pair wasn't compared. In the check's SiO₂ on GaN, the barrier for holes is within 0.1 eV of the median of 2 series of measurements (whose values span 1.2 eV). This design may miss by another amount.", "percent_of_stacks_with_a_gap": 100.0, "channel_gap_ev": 3.154, "values": {"electron_barrier_ev": 3.57, "hole_barrier_ev": 1.979, "insulator_gap_ev": 8.704, "density_g_cm3": 2.699, "optical_permittivity": 2.306}, "standard_errors_of_sampling": {"electron_barrier_ev": 0.187, "hole_barrier_ev": 0.182, "insulator_gap_ev": 0.055, "density_g_cm3": 0.021, "optical_permittivity": 0.016}, "partly_crystallised_but_counted_with_the_rest": {"stacks": "0 of 10", "cells_of_the_glass": "0 of 6"}, "definitions": "The barrier for holes is the channel's valence edge less the insulator's, and that for electrons is the insulator's conduction edge less the channel's. By our own rule, the glass's valence edge passes over one filled level for every 20 anions, which in oxides usually puts it 0.2 to 0.7 eV under the highest, and with nitrogen can put it further. Its conduction edge passes over up to as many empty levels that are spread over fewer than ten atoms.", "run_times": ["r²SCAN and HSE06 on the channel's crystal in our DFT code (4 atoms): 11 s on 16 vCPUs (Intel Xeon).", "melt, quench and vibrations of the glass with PET-MAD, 6 runs (115 atoms): 2,037 to 2,309 s each on 4 vCPUs (AMD EPYC).", "r²SCAN relaxation of the glass in our DFT code, 6 runs (115 atoms): 289 to 580 s each on 16 vCPUs (Intel Xeon).", "levels of the glass in our DFT code, once with HSE06 and twice with dielectric-dependent PBE0, 6 runs (115 atoms): 316 to 948 s each on 16 vCPUs (Intel Xeon).", "melt and quench of the insulator on the channel with PET-MAD, 10 runs (295 atoms): 845 to 1,666 s each on 16 vCPUs (AMD EPYC, Intel Xeon).", "r²SCAN relaxation of the stack in our DFT code, 10 runs (385 atoms): 523 to 1,460 s each on 16 vCPUs (Intel Xeon)."]}